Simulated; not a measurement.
{"formula": "CsMn(CO3)2", "space_group": "P-1", "property": "magnetic ground state among collinear orders", "method": {"name": "r²SCAN+U (U = 1.7 eV on Mn)", "program": "dft", "known_error": "On oxides and halides with a U in our tests, it told rightly whether a magnet has a net moment or is an antiferromagnet in 158 of 184, missed measured ordered moments by 0.3 μB on average, and gave an order to 10 of 11 that really have none. Its competing phases and elements may have used any of our builds. Put on one zero, their energies agreed within 0.13 meV per atom in nine of ten, but about one magnetic run in fifty ended in another state."}, "notes": ["The moments are spins alone, and a site's is that within a sphere whose radius is about 0.4 of its atom's shortest bond.", "A label such as O3 counts that element's sites, in the structure's order.", "In our tests on oxides, the gap in r²SCAN with a U missed measured ones by 0.5 eV on average, and was about as often too wide as too narrow."], "caution": "Some of these results are doubtful; see the notes after them.", "values": {"magnetic_order": "antiferromagnetic", "kind_of_order_is_decided_in_this_method": true, "net_moment_μB_per_formula_unit": 0.0, "site_moments_μB": {"Mn": [3.42, -3.42], "O3": [0.03, -0.03]}, "list_of_orders": [{"order": "the ground state's order (spins opposed in none of the Mn–Mn pairs at 4.72 Å, all at 4.93 Å and all at 7.36 Å)", "energy_meV_per_magnetic_atom": -8.5}, {"order": "spins opposed in none of the Mn–Mn pairs at 4.72 Å, all at 4.93 Å and none at 7.36 Å", "energy_meV_per_magnetic_atom": -8.5}, {"order": "parallel spins", "energy_meV_per_magnetic_atom": 0}, {"order": "spins opposed in none of the Mn–Mn pairs at 4.72 Å, none at 4.93 Å and all at 7.36 Å", "energy_meV_per_magnetic_atom": 0.0}, {"order": "spins opposed in all of the Mn–Mn pairs at 4.72 Å, none at 4.93 Å and none at 7.36 Å", "energy_meV_per_magnetic_atom": 2.4}]}, "structure": {"cell": {"a": 4.717, "b": 4.93, "c": 7.355, "alpha": 92.45, "beta": 106.38, "gamma": 118.21}, "sites": [["Cs", "1a", 0, 0, 0], ["Mn", "1g", 0, 0.5, 0.5], ["C", "2i", 0.4414, 0.2382, 0.6627], ["O", "2i", 0.201, 0.2956, 0.6679], ["O", "2i", 0.2767, 0.5287, 0.3429], ["O", "2i", 0.407, 0.9728, 0.6816]], "relaxed_in": "r²SCAN+U (U = 1.7 eV on Mn)", "starting_structure": "a guess, made by putting other elements into another crystal's structure, and relaxing or resizing it with learned potentials"}, "ground_state": {"method": "r²SCAN+U", "program": "dft", "energy_above_hull_meV_per_atom": 0}, "notes_on_the_results": {"notes": ["By their coarse meshes of k-points, the list's energies can be several meV off.", "Spins are parallel out to 4.72 Å, and opposed in all of the Mn–Mn pairs at 4.93 Å and in all at 4.96 Å. The spins form alternating (0 1 −1) layers, 4.0 Å apart.", "This is the lowest state found from eight collinear starts. The list's distances and energies, per Mn, are from rougher runs with fewer k-points, on the structure relaxed from parallel spins. With the full k-points, and relaxed only where that promised a gain, this state lies 8.5 meV per Mn below parallel spins. Relaxing this order promised next to no gain, so its structure is the one to which the parallel start relaxed. The list leaves out further states, from +2.4 up.", "The electrons with a U may settle in several states, and this is the lowest that a search found in this cell."]}}